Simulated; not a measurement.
{"formula": "CuTi2(PO4)3", "space_group": "R-3c", "property": "a calculation that gave no result", "of": {"calculation": "a core-hole calculation", "settings": {"element": "Ti", "functional": "hse06"}}, "method": {"name": "a core-hole calculation in HSE06, for the crystal as relaxed in r²SCAN", "program": "dft"}, "notes": ["The remaining notes are on the crystal's structure and ground state.", "r²SCAN binds monovalent Cu in oxides too weakly against divalent Cu and the metal, by about 0.1 eV for each Cu atom in our test against measurement. So it makes Cu₂O unstable against CuO and Cu, though the real one is stable.", "r²SCAN puts Cu's and Ag's filled d levels too high, so such a compound's gap is typically 0.8 to 1.5 eV too narrow, and can close."], "structure": {"cell": {"a": 8.572, "c": 20.879}, "sites": [["Cu", "6b", 0, 0, 0], ["Ti", "12c", 0, 0, 0.1407], ["P", "18e", 0.2891, 0, 0.25], ["O", "36f", 0.0026, 0.1885, 0.19], ["O", "36f", 0.024, 0.1892, 0.9194]], "relaxed_in": "r²SCAN", "starting_structure": "a calculated one from the Materials Project"}, "ground_state": {"method": "r²SCAN", "program": "dft", "energy_above_hull_meV_per_atom": 13, "magnetic_order": "none"}, "notes_on_the_results": {"notes": ["The DFT code gave no binding energy, since with the hole the supercell's moments or occupations changed by more than it allows for a hole."]}, "run_times": {"this_calculation": ["HSE06 single point (36 atoms, 16 k-points): 21 s on 16 vCPUs (AMD EPYC).", "r²SCAN DFPT permittivity and Born charges with their ground state (36 atoms, 4×4×4 k-mesh, further k-points of its own for the field's response): 53 s on 16 vCPUs (AMD EPYC).", "pydefect, image-charge correction: 1 s on 4 vCPUs (Intel Xeon).", "HSE06 ΔSCF core-level binding energy from a ground state and a spin-polarised core-hole run, with its final state rejected (36 atoms, 16 k-points): 13 min on 16 vCPUs (Intel Xeon).", "Together these used 3.8 vCPU-hours."]}}